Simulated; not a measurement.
{"formula": "CaCoZn3", "space_group": "Cmcm", "property": "altermagnetism and spin splitting", "method": {"name": "r²SCAN", "program": "dft", "known_error": "Its classing of a given order agreed with a second analysis for all 137 antiferromagnets in our tests, so it is as sure as the calculated order and structure."}, "notes": ["The remaining notes are on the crystal's structure and ground state.", "r²SCAN puts the magnetic metals Cr, Fe and Co too low in energy beside many of their compounds, so one that has been made can seem unstable, most of all where that element is among its competing phases.", "r²SCAN can give a metal moments that are too large, or that the real one lacks, and can choose the wrong order."], "caution": "The crystal's structure or ground state is in some doubt; see the notes after the results.", "values": {"is_altermagnet": false, "largest_spin_moment_within_a_sphere_μB": 1.6, "best_other_order_less_best_altermagnet_meV_per_magnetic_atom": -208}, "structure": {"cell": {"a": 5.924, "b": 11.663, "c": 4.907}, "sites": [["Ca", "4c", 0, 0.3916, 0.25], ["Co", "4a", 0, 0, 0], ["Zn", "4c", 0, 0.8115, 0.25], ["Zn", "8g", 0.2218, 0.1448, 0.25]], "relaxed_in": "r²SCAN", "starting_structure": "a calculated one from the Alexandria database"}, "ground_state": {"method": "r²SCAN", "program": "dft", "energy_above_hull_meV_per_atom": 82, "magnetic_order": "antiferromagnetic", "kind_of_order_is_decided_in_this_method": false}, "notes_on_the_results": {"notes": ["In the calculated order, spins are parallel out to 6.41 Å, and opposed in all of the Co–Co pairs at 6.54 Å and in all at 6.99 Å. The real crystal's pattern can be another.", "It isn't an altermagnet, since a translation takes one spin's atoms to the other's, which makes the two spins' bands the same at every k-point. Of the orders that were searched, the best altermagnet lies 208 meV per Co higher. That compares the best order of each sort on the structure and k-points of the search's rougher runs, and so leaves out what each gains by relaxing.", "The remaining notes are on the crystal's structure and ground state.", "The magnetic order is undecided, since the lowest states are too close to rank with confidence."]}}